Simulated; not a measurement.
{"formula": "CoIr2", "space_group": "Cm", "property": "Mössbauer parameters", "of": {"nucleus": "193Ir"}, "method": {"name": "r²SCAN", "program": "dft", "known_error": "These runs use the DFT code's usual PAW data, as the ground state did."}, "notes": ["The hyperfine field rests on the calculated magnetic order, leaves out its orbital and dipolar parts, which can be as large, and isn't given as a value. It has hardly been tested at this nucleus, and may be several times off.", "Spin–orbit coupling is left out, which can move the gradients at and beside Ir. In our tests it moved some heavy elements' by next to nothing, and Bi's in Bi₂Se₃ by over half.", "The gradients are those of the magnetic state, whose order, uneven filling of the orbitals or slight distortion can give a site a gradient or an asymmetry that the structure's symmetry forbids.", "The remaining notes are on the crystal's structure and ground state.", "r²SCAN puts the magnetic metals Cr, Fe and Co too low in energy beside many of their compounds, so one that has been made can seem unstable, most of all where that element is among its competing phases.", "r²SCAN can give a metal moments that are too large, or that the real one lacks, and can choose the wrong order."], "caution": "Some of these results are doubtful; see the notes after them.", "structure": {"cell": {"a": 9.701, "b": 2.691, "c": 6.326, "beta": 103.87}, "sites": [["Co", "2a", 0, 0, 0], ["Co", "2a", 0.3375, 0, 0.6791], ["Ir", "2a", 0.0577, 0, 0.6238], ["Ir", "2a", 0.3924, 0, 0.284], ["Ir", "2a", 0.6686, 0, 0.3386], ["Ir", "2a", 0.7258, 0, 0.9492]], "relaxed_in": "r²SCAN", "starting_structure": "a calculated one from the Alexandria database"}, "values": {"sites": {"Ir1": {"isomer_shift_mm_per_s": 0.45, "quadrupole_splitting_mm_per_s": -0.49, "Vzz_1e21_V_per_m2": -3.2, "asymmetry": 0.03, "Vzz_axis": "at 37° to its shortest bond (to Co)", "contact_hyperfine_field_T": null}, "Ir2": {"isomer_shift_mm_per_s": 0.43, "quadrupole_splitting_mm_per_s": -0.24, "Vzz_1e21_V_per_m2": -1.45, "asymmetry": 0.76, "Vzz_axis": "at 64° to its shortest bond (to Ir)", "contact_hyperfine_field_T": null}, "Ir3": {"isomer_shift_mm_per_s": 0.37, "quadrupole_splitting_mm_per_s": 0.25, "Vzz_1e21_V_per_m2": 1.62, "asymmetry": 0.27, "Vzz_axis": "at 37° to its shortest bond (to Ir)", "contact_hyperfine_field_T": null}, "Ir4": {"isomer_shift_mm_per_s": 0.43, "quadrupole_splitting_mm_per_s": 0.49, "Vzz_1e21_V_per_m2": 3.14, "asymmetry": 0.13, "Vzz_axis": "along c", "contact_hyperfine_field_T": null}}, "mean_isomer_shift_mm_per_s": 0.42}, "ground_state": {"method": "r²SCAN", "program": "dft", "energy_above_hull_meV_per_atom": 17, "magnetic_order": "ferromagnetic"}, "notes_on_the_results": {"notes": ["The parameters are for atoms at rest. Velocities are for the γ ray of 73 keV. The splitting has the sign of eQVzz, for the ground level's tabulated quadrupole moment Q of +751 mb (Stone, IAEA, INDC(NDS)-0833, 2021). A site's number counts its element's sites in the structure's order.", "At Ir1 the calculation gives a contact hyperfine field of −31.3 T, counted as positive along the crystal's net spin moment.", "At Ir2, a coarser mesh of k-points changes the quadrupole splitting by 0.01 mm/s.", "At Ir2 the calculation gives a contact hyperfine field of −22.1 T, counted as positive along the crystal's net spin moment.", "At Ir3 the calculation gives a contact hyperfine field of −42.4 T, counted as positive along the crystal's net spin moment.", "At Ir4 the calculation gives a contact hyperfine field of −38.6 T, counted as positive along the crystal's net spin moment.", "By Löwdin's projections in the DFT code, Ir1's d orbitals hold 7.93 electrons, and dxy + dx²−y² − (dxz + dyz)/2 − dz² is +0.04, with z along the axis of Vzz; Ir3's d orbitals hold 7.92 electrons, and dxy + dx²−y² − (dxz + dyz)/2 − dz² is −0.15, with z along the axis of Vzz; Ir4's d orbitals hold 7.95 electrons, and dxy + dx²−y² − (dxz + dyz)/2 − dz² is +0.06, with z along the axis of Vzz. These counts move charge from anions to cations, so they compare only between sites with like neighbours, and to about 0.03 electron. A positive imbalance makes Vzz more positive, but uneven p orbitals, which aren't counted, often outweigh it.", "The isomer shift is against Ir metal, from the density at the nucleus by a straight line that is fitted to the measured shifts of 7 sites. So few sites make the known error itself unsure, and five of them are complex ions, which we calculated in salts of our own choice."]}, "run_times": {"this_property": ["r²SCAN single point with electric field gradients (6 atoms, 5,400 k-points, spin-polarised): 2.1 min on 16 vCPUs (Intel Xeon).", "r²SCAN single point with electric field gradients on a coarser k-mesh as a check (6 atoms, 2,450 k-points, spin-polarised): 2.8 min on 16 vCPUs (Intel Xeon).", "r²SCAN single point (6 atoms, 1,152 k-points, spin-polarised): 68 s on 16 vCPUs (AMD EPYC).", "Together these used 97 vCPU-minutes."]}}